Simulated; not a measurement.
{"formula": "Ac2NiNpO8", "space_group": "P-1", "property": "relaxed structure and formation energy", "method": {"name": "r²SCAN+U (U = 2.4 eV on Ni and 1 eV on Np)", "program": "dft", "known_error": "On 18 oxides and halides of Np and Pu in our tests, each left out of the fit of its elements' energies, it missed measured formation enthalpies by 0.04 eV per atom on average, but, partly against estimated enthalpies, it put some halides 0.05 to 0.27 too low."}, "notes": ["A learned potential took the relaxation's first steps, and DFT finished it. No distortion of lower symmetry was looked for, except any that an order of spins or orbitals brings, so the crystal may be unstable against one.", "The values with spin–orbit coupling rest on a further run, with no atom moved and the spins started along c. All the others leave it out.", "The hull is built from a list of measured and predicted phases of these elements, in the same method. Most of those were relaxed by a learned potential and then loosely by DFT, which in a few left the potential's cell as it was.", "The energies of the metals with a U, and of O₂, F₂ and Cl₂, each have a shift that is fitted to measured formation enthalpies.", "A label such as O1 counts that element's sites, in the structure's order.", "The formation energy is relative to Ni's fitted energy, fcc Ac, Np's fitted energy and O₂'s fitted energy.", "Our list of phases has no other structure of this formula, so none was compared.", "Actinium and neptunium have no stable isotopes, so this crystal is radioactive.", "The formation energy isn't corrected for spin–orbit coupling.", "In our tests on oxides, the gap in r²SCAN with a U missed measured ones by 0.5 eV on average, and was about as often too wide as too narrow.", "With spin–orbit coupling a gap in r²SCAN+U is usually too narrow, so it needn't be nearer the real one than the gap without.", "r²SCAN+U can choose the wrong magnetic order, or give one to a crystal that really has none."], "caution": "Some of these results are doubtful; see the notes after them.", "structure": {"cell": {"a": 4.501, "b": 5.394, "c": 7.737, "alpha": 77.98, "beta": 83.16, "gamma": 80.15}, "sites": [["Ni", "1a", 0, 0, 0], ["Ac", "2i", 0.4398, 0.422, 0.7718], ["Np", "1b", 0, 0, 0.5], ["O", "2i", 0.0107, 0.1561, 0.7553], ["O", "2i", 0.106, 0.2867, 0.335], ["O", "2i", 0.2987, 0.7531, 0.9564], ["O", "2i", 0.3965, 0.7838, 0.4943]], "relaxed_in": "r²SCAN+U (U = 2.4 eV on Ni and 1 eV on Np)", "before_relaxation": {"source": "a calculated one from the Alexandria database", "space_group": "P-1", "cell": {"a": 4.522, "b": 5.45, "c": 7.766, "alpha": 78.88, "beta": 83.84, "gamma": 80.22}, "sites": [["Ni", "1a", 0, 0, 0], ["Ac", "2i", 0.4437, 0.4313, 0.7688], ["Np", "1b", 0, 0, 0.5], ["O", "2i", 0.0214, 0.1534, 0.7541], ["O", "2i", 0.1044, 0.2876, 0.3345], ["O", "2i", 0.2982, 0.7467, 0.962], ["O", "2i", 0.3982, 0.7836, 0.4928]]}}, "values": {"formation_energy_eV_per_atom": -2.699, "energy_above_hull_meV_per_atom": 123, "band_gap_eV": 1.16, "gap_is_direct": false, "least_direct_gap_eV": 1.24, "density_g_per_cm3": 8.08, "volume_Å3_per_atom": 15.03, "magnetic_order": "ferromagnetic", "kind_of_order_is_decided_in_this_method": false, "net_moment_μB_per_formula_unit": 1.0, "band_gap_with_spin_orbit_eV": 1.0, "dimensions_of_bonding": 3, "is_polar": false, "nearest_neighbours_Å": {"Ni–O": 1.78, "Np–O": 1.88, "Ac–O": 2.47}, "neighbours": {"Ni": "4 O (2 at 1.78 and 2 at 1.90 Å) and 2 Ac at 3.35 Å [NiO₄ square]", "Ac": "8 O at 2.47 to 2.79 Å and 1 Ni at 3.35 Å", "Np": "6 O (2 at 1.88, 2 at 1.96 and 2 at 2.31 Å) [NpO₆ octahedron, uneven bonds, angles 80 to 100°]", "O1": "1 Ni at 1.90 Å, 1 Np at 2.31 Å and 2 Ac at 2.62 and 2.72 Å", "O2 and O4": "1 Np at 1.88 to 1.96 Å and 2 Ac at 2.51 to 2.79 Å", "O3": "1 Ni at 1.78 Å and 2 Ac at 2.47 Å"}, "shortest_distances_of_other_pairs_Å": {"Ac–Np": 3.77, "Ni–Np": 3.87, "Ac–Ac": 3.91}, "lowest_mixture_of_other_formulas": [{"formula": "AcNpO4", "space_group": "C2/c", "share_of_atoms": 0.5, "formation_energy_eV_per_atom": -3.576, "structure_is_from": "our own calculations"}, {"formula": "AcNiO3", "space_group": "Pm-3m", "share_of_atoms": 0.417, "formation_energy_eV_per_atom": -2.481, "structure_is_from": "the Materials Project"}, {"formula": "O2", "share_of_atoms": 0.083}], "energy_above_that_mixture_meV_per_atom": 123}, "notes_on_the_results": {"notes": ["Another state ties with parallel spins, which are shown by convention.", "The lowest orders that were compared lie within 1 meV per magnetic atom of each other, so in this method the crystal would order only below about 10 K, if at all, unless other pairs of spins couple more strongly.", "Through its 4 O, Ni shares edges with 2 Ac, and corners with 4 Ac and 2 Np. Through its 8 O, Ac shares edges with 1 Ni, 4 Ac and 2 Np, and corners with 2 Ni and 2 Np. Through its 6 O, Np shares edges with 4 Ac, and corners with 2 Ni and 4 Ac.", "The magnetic order is undecided, since the lowest states are too close to rank with confidence.", "Occupations of the d and f shells' natural orbitals, out of 1 for each spin, with U = 2.4 eV on Ni and 1 eV on Np: Ni, majority 1.00 × 2, 0.99, 0.96, 0.60 and minority 1.00, 0.99, 0.95, 0.44, 0.25; Np, 0.52, 0.44, 0.25, 0.22, 0.21, 0.16, 0.03 in both spins.", "The electrons with a U may settle in several states, and this is the lowest that a search found in this cell.", "The band gap runs from the top of the valence bands at a point near k = (0.06, 0.44, 0.31) in the minority spin to the bottom of the conduction bands at the zone-boundary point k = (0.5, 0.5, 0.5) in the other. The least direct gap within one spin lies at a point near k = (0.03, 0.43, 0.36). Here k is in the reciprocal axes of the conventional cell."]}, "run_times": {"relaxation_and_ground_state": ["The learned potential PET-OMat, first guess at the structure, which DFT may not use (12 atoms): 15 s on 4 vCPUs (AMD EPYC).", "r²SCAN+U single point, 11 runs (12 atoms): from 25 s (32 k-points, spin-polarised, light settings) to 2.4 min (48 k-points, spin-polarised) on 4 vCPUs (Intel Xeon), summing to 14 min.", "r²SCAN+U single point, 18 runs (spin-polarised): from 20 s (24 atoms, 32 k-points, light settings) to 6.2 min (12 atoms, 144 k-points, light settings) on 16 vCPUs, summing to 27 min.", "r²SCAN+U search for the lowest filling of the orbitals, 3 runs (12 atoms, 18 k-points, spin-polarised, light settings): 23 s to 3.1 min each on 4 vCPUs (Intel Xeon), summing to 4.8 min.", "r²SCAN+U relaxation (12 atoms, 60 k-points, spin-polarised, 10 steps): 2.9 min on 16 vCPUs (Intel Xeon).", "r²SCAN+U single point with band energies, 3 runs (12 atoms, 240 k-points, spin-polarised): from 67 s (bands at 76 k-points) to 1.9 min (bands at 30 k-points) on 16 vCPUs (Intel Xeon), summing to 4.8 min.", "r²SCAN+U single point with band energies (12 atoms, 36 k-points, bands at 20 k-points, spin-polarised): 2.0 min on 4 vCPUs (Intel Xeon).", "r²SCAN+U+SOC single point with band energies, 2 runs (12 atoms, 36 k-points): 2.6 min (bands at 20 k-points) and 9.4 min (with a search for the band edges over many further k-points) on 16 vCPUs (Intel Xeon).", "Together these used 14 vCPU-hours."]}}